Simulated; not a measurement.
{"formula": "HgCdO2", "space_group": "R-3m", "property": "point defect", "of": {"defect": "O vacancy"}, "method": {"name": "HSE06 supercell at one k-point, with the atoms held where r²SCAN left them after a search in PBEsol, and corrected for its size", "program": "VASP 6.6.1, with our DFT code for the band gap and the permittivities, and pydefect 0.10.1 for the correction", "known_error": "Seven anion vacancies' levels were 0.5 eV from measured ones on average."}, "notes": ["Charges from +2 to 0 were calculated, in a supercell of 48 atoms whose images lie 9.6 Å apart. There, at one mean-value k-point, away from Γ, VASP relaxed six defect structures with PBEsol, and then, with r²SCAN, the best at each charge that the defect held. A relaxation stops, often at its first step in the second functional, once it is predicted to gain under 4 meV more in the first or 8 meV in the second, and that gain is counted. One that runs out of steps may have up to 50 meV left. The size correction (after Kumagai and Oba) uses a static permittivity of 7.4 to 10.5 by axis.", "The remaining notes are on the crystal's structure and ground state.", "The gap of an oxide of Zn, Cd, In or tetravalent Sn in r²SCAN is often half the real one."], "caution": "Some of these results are doubtful; see the notes after them.", "structure": {"cell": {"a": 3.49, "c": 18.682}, "sites": [["Hg", "3a", 0, 0, 0], ["Cd", "3b", 0, 0, 0.5], ["O", "6c", 0, 0, 0.1057]], "relaxed_in": "r²SCAN", "starting_structure": "a calculated one from the Materials Project"}, "values": {"host_band_gap_eV": 1.92, "stable_charges": [0], "further_charges_may_be_stable": true, "transition_levels": []}, "ground_state": {"method": "r²SCAN", "program": "our DFT code", "energy_above_hull_meV_per_atom": 0, "magnetic_order": "none"}, "notes_on_the_results": {"notes": ["VASP then ran HSE06 on one of the defect's structures and on the perfect cell, with the atoms held. Those are the states that were stable in r²SCAN or might become so, and the hybrid hasn't tested any other charge. The valence-band top is the perfect cell's highest level, moved by r²SCAN's step from its k-point to the true top, and the gap of 1.9 eV is HSE06's by our DFT code. These values leave out spin–orbit coupling, which widens the ground state's gap by 0.04 eV.", "The defect is neutral at every Fermi level, with no level found in the gap. No positive state was found to be stable in the gap. No negative state was found to be stable in the gap.", "Counting from the valence-band top, the study from r²SCAN's energies, in the same gap, has no level in the gap.", "At a charge of 0, its nearest Hg (at first 1.97 Å away) moves about 0.45 Å inwards, and its 3 nearest Cd (at first 2.31 Å away) move about 0.05 Å outwards.", "No run was made at a negative charge, since the search stops where PBEsol shows no level of the defect's own for more electrons, so such a state isn't ruled out."]}, "run_times": {"this_property": ["Our DFT code, HSE06 single point (4 atoms, 256 k-points): 15 s on 16 vCPUs (AMD EPYC).", "Our DFT code, r²SCAN single point with band energies (4 atoms, 432 k-points, bands at 4 k-points): 5 s on 4 vCPUs (AMD EPYC).", "Our DFT code, r²SCAN DFPT Γ-point phonons, permittivity and Born charges with their ground state (4 atoms, 432 k-points, 1,372-point k-mesh for the density and further k-points of its own for the field's response): 41 s on 16 vCPUs (AMD EPYC).", "pydefect, finite-size charge corrections, 3 runs: 2 to 3 s each on 4 vCPUs (AMD EPYC), summing to 8 s.", "Its runs, timed or not, include those on the perfect crystal, and the semilocal search for the defect's structures."]}}